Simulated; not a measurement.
{"title": "SiH₂Cl₂(g) → SiHCl₂* + H*, at two neighbouring top atoms (bare Si and bare Si) on otherwise H-covered 4H-SiC(0001)", "sort": "dissociative adsorption", "process": "epitaxy on 4H-SiC from the vapour, or its doping, pretreatment or contamination", "equation": "SiH₂Cl₂(g) → SiHCl₂* + H*", "surface": "H-covered 4H-SiC(0001): the face that ends in Si. Each dangling bond bears H, except at the reacting site. The site is two neighbouring top atoms (Si and Si), which are bare. What it costs to uncover a site isn't counted. In the equation, * marks a group on the surface.", "molecules": ["dichlorosilane"], "series": [{"series": "dissociative adsorption, as the reaction changes (crystal: 4H-SiC; face: (0001); cover of the other sites: H; at two neighbouring top atoms (bare Si and bare Si))", "what_changes": "the reaction", "here": "SiH₂Cl₂(g) → SiHCl₂* + H*"}, {"series": "dissociative adsorption, as the face changes (reaction: SiH₂Cl₂(g) → SiHCl₂* + H*; crystal: 4H-SiC; cover of the other sites: H)", "what_changes": "the face", "here": "(0001), at two neighbouring top atoms (bare Si and bare Si)"}], "method": {"slab": "The slab has 8 atomic layers, and was built at the bulk's r²SCAN+rVV10 lattice constants. Its lowest two layers are held, as is the underside's ending of H. The top's reconstruction and cover were chosen, and weren't tested against others. For this record DFT relaxed all but the 36 held atoms of the slab's 118 (Si₄₈C₄₈H₂₂), in a periodic cell of 10.65 by 10.65 Å at 120° (0.98 nm²) that is 25 Å high.", "dft": "Plane-wave PAW DFT in our DFT code, with a cutoff of 510 eV (around which the plane waves fade out), a 2×2 mesh of k-points shifted from Γ by 0.5 and 0.5 of a step, Gaussian smearing of 0.02 eV and a dipole correction. Each gas is one molecule in a box, at the same cutoff. Structures were converged on r²SCAN+rVV10's own forces, to 0.03 eV/Å unless a doubt says otherwise, by our optimiser, in which a learned potential only chooses the next point. Each energy is then a single point with a search for lower electronic states, magnetic ones included. The values in HSE06-D3(BJ), rev-vdW-DF2, RPBE and ωB97M-V are such single points on r²SCAN+rVV10's structures, and not those methods' own minima or saddles. RPBE has no dispersion term, so can put a state that dispersion binds, as it does a large adsorbed molecule, far too high.", "search": "Paths were searched with the potential PET-MAD (PET-MAD-S 1.6, learned from r²SCAN without spin), with D3(BJ) added. From 2 choices of reacting atoms it relaxed 240 poses with the bonds half made, tried to climb from 12 of them to saddles, and drove the bonds from 78 other starts, and found 0 paths. A path, or another reaction altogether, may exist.", "zero_point_terms": "They are harmonic, from the vibrations of 17 atoms at and around the reacting bonds, with all the others held. Each is for r²SCAN+rVV10's own states, and needn't suit a method whose value is between others."}, "known_errors": ["This sort of step missed our check against measurements. Against 3 measured activation energies of hydrides' and HCl's sticking on Si(001) and Ge(001), with zero-point terms added and the lowest of our mechanisms for each, r²SCAN+rVV10 was off by 0.33 eV on average (98% of their mean size), and too low in each. On the same structures the error was 0.26 eV (77%) in HSE06-D3(BJ), 0.21 eV (62%) in rev-vdW-DF2, 0.19 eV (57%) in RPBE. An apparent activation energy of sticking is only a rough measure of the saddle's energy from the gas.", "In 94 random steps of this kind, a second search with two to four times the tries found a path more than 0.1 eV lower, or one with no barrier, in 6, where barriers averaged 1.0 eV. Six slower ones hadn't ended, and neither search can find a mechanism that wasn't among its routes.", "On our structures, mostly of non-metals, VASP's single points repeated 133 of r²SCAN+rVV10's barriers to 0.008 eV on average (1% of their mean size), and 159 reaction energies to 0.012 eV (1%). A finer k-mesh moved such values by under 0.01 eV on average (under 1%), and by 0.17 eV at most.", "Energies are electronic ones, extrapolated to no smearing, with no zero-point, thermal or entropy terms and no spin–orbit coupling. They hold for this slab and coverage, and the slab's size wasn't varied for this case."], "doubts": ["Some of these results are doubtful; see the notes after them."], "reacting_bonds": {"where_the_product's_search_began": "SiHCl₂ goes to a surface Si atom and H to the other", "bonds_to_form": ["Si119–Si5", "H122–Si1"], "bonds_to_break": ["Si119–H122"]}, "outcome": "No path for this step was found, so the barrier is unknown. One search ended thus: “The search with the potential found no path.” The product is the lowest that a separate search with the potential found, relaxed by DFT.", "values": [{"quantity": "barrier", "definition": "No path was found.", "eV": null}, {"quantity": "reaction energy", "definition": "The energy of the surface after the step less that of the reactants apart. It's negative where the step releases energy.", "eV": {"r²SCAN+rVV10": -2.79, "HSE06-D3(BJ)": -3.24, "rev-vdW-DF2": -2.84, "RPBE": -1.95, "ωB97M-V": -3.28}, "agreement": "The slab's 4 methods with dispersion agree on the sign, and span 0.49 eV, or 18% of r²SCAN+rVV10's value. RPBE, without dispersion, has the same sign as r²SCAN+rVV10.", "zero_point_term_to_add_eV": {"r²SCAN+rVV10": 0.05}}], "states": {"about": "All of these are r²SCAN+rVV10's, unless a key names another method. An atom's number is its place in the cell, and a bonded neighbour is any atom within about 1.3 times the sum of the covalent radii, which at a saddle can be a mere contact. Energies count from the surface before the step, with any arriving gas far away. Stiff vibrations are the harmonic ones above 1300 cm⁻¹, of the atoms around the reacting bonds alone. Atoms' moments are Hirshfeld's. A slab's gap and edges are those of the whole thin slab at its k-points, surface states and underside included, so they aren't the material's own. Those points omit Γ, so they can overstate even the slab's gap, and serve only to compare states. Where a molecule has no bound empty level, its LUMO is a state of its box. The dipole is the whole cell's, and is positive where its positive end is on top.", "in_order": [{"state": "the surface before the step", "is": "a minimum", "bonded_neighbours_Å": {"Si1": "C23 1.88, C15 1.88, C13 1.88", "Si5": "C19 1.88, C15 1.88, C18 1.88"}, "bader_charges_e": {"Si1": 2.16, "Si5": 2.16}, "moments_muB": {"cell": -2.0, "Si1": -0.61, "Si5": -0.61, "C15": -0.11}, "gap_eV": {"r²SCAN+rVV10": 1.67, "HSE06-D3(BJ)": 2.09}, "band_edges_from_the_vacuum_eV": {"r²SCAN+rVV10": {"highest_filled": -5.28, "lowest_empty": -3.61}, "HSE06-D3(BJ)": {"highest_filled": -5.52, "lowest_empty": -3.43}}, "dipole_e_Å": -1.01}, {"state": "the arriving gas", "is": "a molecule of SiH₂Cl₂", "lengths_Å": {"Si119–H122": 1.47}, "stiff_vibrations_per_cm": [2268, 2280], "bonded_neighbours_Å": {"Si119": "H122 1.47, H123 1.47, Cl120 2.04, Cl121 2.04", "H122": "Si119 1.47"}, "bader_charges_e": {"Si119": 2.91, "H122": -0.68}, "homo_lumo_gap_eV": {"r²SCAN+rVV10": 7.38, "HSE06-D3(BJ)": 8.03}}, {"state": "the surface after the step", "is": "a minimum", "energy_eV": -2.79, "lengths_Å": {"Si119–Si5": 2.46, "H122–Si1": 1.49, "Si119–H122": 3.43}, "stiff_vibrations_per_cm": [2210, 2243], "bonded_neighbours_Å": {"Si1": "H122 1.49, C23 1.88, C13 1.88, C15 1.89", "Si5": "C18 1.89, C15 1.89, C19 1.90, Si119 2.46", "Si119": "H123 1.48, Cl121 2.06, Cl120 2.06, Si5 2.46", "H122": "Si1 1.49"}, "bader_charges_e": {"Si1": 2.86, "Si5": 2.27, "Si119": 2.06, "H122": -0.69, "sum over the atoms from the gas": -0.84}, "gap_eV": {"r²SCAN+rVV10": 3.11, "HSE06-D3(BJ)": 3.72}, "band_edges_from_the_vacuum_eV": {"r²SCAN+rVV10": {"highest_filled": -6.5, "lowest_empty": -3.38}, "HSE06-D3(BJ)": {"highest_filled": -6.9, "lowest_empty": -3.18}}, "dipole_e_Å": -1.16}]}, "structures": {"about": "Positions in Å of the reacting groups and the atoms that hold them, with the vacuum along +z. The slab is periodic in its plane, so two bonded atoms may be printed a cell apart. The minima and saddles are r²SCAN+rVV10's.", "the surface before the step": "Si1 1.78 0.00 15.22; Si5 1.78 3.08 15.22; C13 3.56 0.00 14.63; C15 0.88 1.54 14.63; C18 3.56 3.07 14.63; C19 0.88 4.62 14.62; C23 0.88 -1.55 14.62", "the surface after the step": "Si1 1.78 -0.01 15.25; Si5 1.78 3.07 15.32; C13 3.55 0.00 14.61; C15 0.89 1.54 14.66; C18 3.55 3.08 14.66; C19 0.89 4.61 14.66; C23 0.89 -1.54 14.62; Si119 1.69 3.21 17.77; Cl120 0.72 1.67 18.73; Cl121 3.51 3.33 18.73; H122 1.82 -0.05 16.73; H123 0.96 4.43 18.16"}, "notes_on_the_results": {"doubts": ["The program warned of the electronic state or energy of the surface before the step (changed order)."]}, "run_times": ["relaxations with the learned potential PET-MAD and D3(BJ) (118 atoms): 30 s on 8 vCPUs (Intel Xeon).", "r²SCAN+rVV10 relaxation in our DFT code, with the learned potential PET-MAD choosing the steps, 6 runs (118 to 123 atoms): 91 to 211 s each on 16 vCPUs (AMD EPYC).", "r²SCAN+rVV10 single point in our DFT code, with a search for lower electronic states, 6 runs (118 to 123 atoms): 111 to 338 s each on 16 vCPUs (AMD EPYC).", "search for the step's paths with the learned potential PET-MAD and D3(BJ), 2 runs (123 atoms): 2,483 to 8,431 s each on 16 vCPUs (AMD EPYC, Intel Xeon).", "search for the lowest product with the learned potential PET-MAD and D3(BJ) (123 atoms): 154 s on 16 vCPUs (AMD EPYC).", "r²SCAN+rVV10 relaxation of a molecule in our DFT code, with the learned potential PET-MAD choosing the steps (5 atoms): 17 s on 8 vCPUs (AMD EPYC).", "r²SCAN+rVV10 single point of a molecule in our DFT code, with a search for lower electronic states (5 atoms): 21 s on 8 vCPUs (AMD EPYC).", "rev-vdW-DF2 single point of a molecule in our DFT code, with a search for lower electronic states (5 atoms): 11 s on 8 vCPUs (AMD EPYC).", "RPBE single point of a molecule in our DFT code, with a search for lower electronic states (5 atoms): 7 s on 8 vCPUs (AMD EPYC).", "HSE06-D3(BJ) single point of a molecule in our DFT code, with a search for lower electronic states (5 atoms): 16 s on 8 vCPUs (AMD EPYC).", "ωB97M-V single point of a molecule in our DFT code, with a search for lower electronic states (5 atoms): 42 s on 8 vCPUs (AMD EPYC).", "rev-vdW-DF2 single point in our DFT code, with a search for lower electronic states, 2 runs (118 to 123 atoms): 78 to 92 s each on 16 vCPUs (AMD EPYC, Intel Xeon).", "RPBE single point in our DFT code, with a search for lower electronic states, 2 runs (118 to 123 atoms): 28 to 91 s each on 16 vCPUs (AMD EPYC).", "HSE06-D3(BJ) single point in our DFT code, with a search for lower electronic states (118 atoms): 13 s on one H200.", "ωB97M-V single point in our DFT code, with a search for lower electronic states (118 atoms): 35 s on one H200.", "HSE06-D3(BJ) single point in our DFT code, with a search for lower electronic states (123 atoms): 273 s on 16 vCPUs (AMD EPYC).", "ωB97M-V single point in our DFT code, with a search for lower electronic states (123 atoms): 864 s on 16 vCPUs (AMD EPYC).", "r²SCAN+rVV10 force constants by finite differences in our DFT code, 2 runs (118 to 123 atoms): 2,666 to 5,460 s each on 16 vCPUs (Intel Xeon).", "r²SCAN+rVV10 force constants by finite differences in our DFT code (5 atoms): 58 s on 8 vCPUs (AMD EPYC)."]}